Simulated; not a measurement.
{"formula": "Ca5Mg4Rh4", "space_group": "I4/m", "property": "plasma frequency and Fermi velocity", "method": {"name": "r²SCAN", "program": "The DFT code and BoltzTraP2 26.3.1", "known_error": "In our tests on 28 metals, its plasma frequencies missed the measured ones by 13% in the median and were mostly too high, most of all in the magnets Fe and FeSn, at 1.7 and 2.6 times the measured."}, "notes": ["BoltzTraP2 interpolated the bands from 294 irreducible k-points. The sums over the Fermi surface are at 300 K, without spin–orbit coupling. The plasma frequency is Drude's, unscreened. All electrons are taken to have one mean free path λ, which isn't calculated. Correlations that make electrons heavier are left out."], "values": {"plasma_frequency_eV": 2.99, "rms_fermi_velocity_1e5_m_per_s": 4.41, "resistivity_times_mean_free_path_1e-16_ohm_m2": 25.6, "lowest_plasma_frequency_eV": 2.88, "highest_plasma_frequency_eV": 3.21, "resistivity_times_mean_free_path_along_best_axis_1e-16_ohm_m2": 21.9, "resistivity_times_mean_free_path_along_worst_axis_1e-16_ohm_m2": 28.1}, "structure": {"cell": {"a": 11.67, "c": 4.235}, "sites": [["Ca", "2a", 0, 0, 0], ["Ca", "8h", 0.2931, 0.3676, 0], ["Mg", "8h", 0.1109, 0.5806, 0], ["Rh", "8h", 0.0533, 0.2533, 0]], "relaxed_in": "r²SCAN", "starting_structure": "a calculated one from the Alexandria database"}, "ground_state": {"method": "r²SCAN", "program": "dft", "energy_above_hull_meV_per_atom": 39, "magnetic_order": "none"}, "notes_on_the_results": {"notes": ["The plasma frequency is 2.88 eV in the ab plane and 3.21 along c, with a root mean square of 2.99. On their own k-mesh, these sums have 0.39 states per eV and atom at the Fermi level.", "The resistivity times λ is 28.1 × 10⁻¹⁶ Ω m² in the ab plane and 21.9 along c, with a harmonic mean of 25.6."]}, "run_times": {"this_property": ["r²SCAN single point with band energies, 5 runs (13 atoms, 160 k-points): from 13 s (bands at 53 k-points) to 21 s (bands at 320 k-points) on 16 vCPUs (AMD EPYC), summing to 86 s.", "BoltzTraP2, band interpolation and Boltzmann transport, 3 runs (13 atoms): from 3 s (7 bands, 53 irreducible k-points) to 4 s (6 bands, 294 irreducible k-points) on 4 vCPUs (AMD EPYC), summing to 10 s.", "Together these used 24 vCPU-minutes."]}}